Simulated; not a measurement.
{"formula": "K3Nb2AsSe11", "space_group": "Cc", "property": "relaxed structure and ground state", "method": {"name": "PBE", "program": "dft", "in_general": "The crystal is relaxed with density functional theory in a plane-wave PAW code, using PBE, a GGA functional, with spin. DFT starts from a learned potential's guess (PET-MAD or PET-OMat) where that lies near the starting structure, and from the starting structure too where the guess goes far. A few collinear magnetic orders are tried wherever a moment survives, and the relaxation keeps the starting symmetry unless such an order lowers it. All this is at 0 K, for perfectly ordered crystals, without zero-point energy, spin–orbit coupling, a Hubbard U or long-range dispersion forces."}, "values": {"volume_Å3_per_atom": 30.02, "density_g_per_cm3": 4.06, "formation_energy_eV_per_atom": -0.739, "band_gap_eV": 1.19, "least_direct_gap_eV": 1.25, "magnetic_order": "none"}, "structure": {"cell": {"a": 15.255, "b": 13.465, "c": 10.068, "beta": 99.25}, "sites": [["K", "4a", 0, 0.07, 0], ["K", "4a", 0.1197, 0.4157, 0.7548], ["K", "4a", 0.2454, 0.0715, 0.6554], ["Nb", "4a", 0.2012, 0.2266, 0.2694], ["Nb", "4a", 0.387, 0.2964, 0.0878], ["As", "4a", 0.4637, 0.1576, 0.8177], ["Se", "4a", 0.0376, 0.1681, 0.6724], ["Se", "4a", 0.0938, 0.3051, 0.0716], ["Se", "4a", 0.1182, 0.3468, 0.4208], ["Se", "4a", 0.1317, 0.0785, 0.328], ["Se", "4a", 0.2119, 0.2028, 0.0127], ["Se", "4a", 0.3014, 0.4611, 0.0253], ["Se", "4a", 0.307, 0.4025, 0.2496], ["Se", "4a", 0.3276, 0.2516, 0.4791], ["Se", "4a", 0.3696, 0.1638, 0.2918], ["Se", "4a", 0.3989, 0.3192, 0.8303], ["Se", "4a", 0.397, 0.1029, 0.0138]], "relaxed_in": "PBE", "starting_structure": "a measured one from the Crystallography Open Database", "before_relaxation": {"space_group": "Cc", "cell": {"a": 14.944, "b": 12.916, "c": 9.945, "beta": 100.48}, "sites": [["K", "4a", 0, 0.0692, 0], ["K", "4a", 0.1208, 0.4221, 0.7505], ["K", "4a", 0.2489, 0.078, 0.6702], ["Nb", "4a", 0.2021, 0.2239, 0.2709], ["Nb", "4a", 0.3884, 0.2899, 0.0876], ["As", "4a", 0.4673, 0.15, 0.8173], ["Se", "4a", 0.0402, 0.171, 0.6713], ["Se", "4a", 0.091, 0.3084, 0.0701], ["Se", "4a", 0.1225, 0.3463, 0.427], ["Se", "4a", 0.1291, 0.0753, 0.3299], ["Se", "4a", 0.2063, 0.2005, 0.0109], ["Se", "4a", 0.3021, 0.4624, 0.0239], ["Se", "4a", 0.3104, 0.4042, 0.2477], ["Se", "4a", 0.3349, 0.2446, 0.4818], ["Se", "4a", 0.3718, 0.1534, 0.2936], ["Se", "4a", 0.3966, 0.3143, 0.8261], ["Se", "4a", 0.4023, 0.0913, 0.0114]]}}, "measured": ["Measured at an unlisted temperature: a = 14.944 Å, b = 12.916 Å, c = 9.945 Å and β = 100.48° (Do and Kanatzidis, Journal of Alloys and Compounds 381, 41, 2004; COD 1536467). The relaxed volume is 8.1% larger. In the measured cell, the relaxed fractional coordinates put every atom within 0.17 Å of its measured place. One K atom's nearest As in the measured crystal lies at 3.86 Å, and in the relaxed one those two lie 4.14 Å apart. Either the calculation or the measurement may be at fault, since published coordinates are often much less sure than the cell."], "notes_on_the_results": {"notes": ["Relaxed K₃Nb₂AsSe₁₁: space group Cc, 34 atoms in the primitive cell, 30.02 Å³ per atom, 4.06 g/cm³", "Neighbours: K1 has 10 Se at 3.41 to 3.98 Å [1 more Se at 4.16 Å]. K2 has 11 Se at 3.49 to 4.22 Å [1 more Se at 4.40 Å]. K3 has 9 Se at 3.33 to 4.11 Å and 1 As at 3.65 Å [1 more Se at 4.29 Å]. Nb1 and Nb2 have 7 Se at 2.37 to 2.94 Å [distorted NbSe₇ pentagonal bipyramid]. As has 3 Se (1 at 2.40, 1 at 2.42 and 1 at 2.47 Å) and 1 K at 3.65 Å. Se1 and Se4 have 1 Nb at 2.37 to 2.38 Å and 4 K at 3.33 to 3.68 Å. Se2 has 1 Se at 2.42 Å, 1 Nb at 2.59 Å (Se–Se–Nb 63°) and 3 K (1 at 3.50, 1 at 3.60 and 1 at 4.18 Å). Se3 has 1 As at 2.42 Å, 1 Nb at 2.68 Å (As–Se–Nb 105°) and 2 K at 3.49 and 3.61 Å. Se5 has 1 Se at 2.42 Å, 2 Nb at 2.64 and 2.94 Å and 4 K (1 at 3.68, 2 at 3.97 and 1 at 4.11 Å). Se6 and Se8 have 1 Se at 2.38 to 2.40 Å, 1 Nb at 2.60 to 2.64 Å (Se–Se–Nb 63 to 64°) and 2 K at 3.36 to 3.61 Å. Se7 and Se9 have 1 Se at 2.38 to 2.40 Å, 2 Nb at 2.61 to 2.89 Å and 2 K at 3.57 to 4.04 Å. Se10 has 1 As at 2.40 Å, 1 Nb at 2.65 Å (As–Se–Nb 92°) and 1 K at 3.98 Å. Se11 has 1 As at 2.47 Å, 1 Nb at 2.72 Å (As–Se–Nb 89°) and 3 K (1 at 3.74, 1 at 3.85 and 1 at 3.98 Å). The shortest Nb–Nb distance is 3.73 Å.", "Formation energy: −0.739 eV per atom, from bcc K (space group Im-3m), bcc Nb (space group Im-3m), grey As (space group R-3m) and trigonal Se (space group P3_121).", "Magnetism: no moments survive from a start with parallel spins.", "Band gap (PBE): 1.19 eV, indirect, from a point near k = (0, 0.61, 0) to a point near k = (0.89, 0, −0.56). The least direct gap is 1.25 eV, at a point near k = (0.75, 0, −0.58). Here k is in the reciprocal axes of the conventional cell."]}, "run_times": {"this_calculation": ["The learned potential PET-MAD, first guess at the structure, which DFT may not use (34 atoms): 11 s on 4 vCPUs (AMD EPYC).", "PBE single point, 2 runs (34 atoms): 26 s (12 k-points, spin-polarised) and 29 s (48 k-points) on 16 vCPUs (AMD EPYC).", "PBE relaxation (34 atoms, 12 k-points, 10 steps): 28 s on 16 vCPUs (AMD EPYC).", "PBE single point with band energies, 3 runs (34 atoms, 12 k-points): from 36 s (bands at 30 k-points) to 85 s (bands at 36 k-points) on 16 vCPUs, summing to 3.2 min.", "Together these used 75 vCPU-minutes."]}}